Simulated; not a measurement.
{"material": "amorphous Al₅₄Hf₄₆ oxynitride with 44% N", "nominal_atomic_percent": {"Al": 22.33, "Hf": 19.02, "N": 25.8, "O": 32.84}, "how_its_cells_were_made": "The learned potential PET-MAD-S 1.6 cooled 6 melts of about 100 atoms (starting temperature 4100 to 4500 K) at 91 to 99 K/ps, with its pressure corrected to DFT's, to 45% of their starting temperature, and then to 300 K in a few ps. VASP, in r²SCAN+rVV10 without spin, then relaxed each glass's atoms and volume at 0 K. Springs kept the hot anions from pairing. So fast a quench leaves more disorder than a real glass has, and the composition may really crystallise or unmix.", "cell": "Number 3 of 6. One cell's values scatter about the glass's.", "atoms_in_the_cell": {"Al": 23, "Hf": 18, "N": 25, "O": 33}, "structure": {"method": "A learned potential's quench, last relaxed in r²SCAN+rVV10 by our DFT code.", "cubic_cell_side_angstrom": 10.493, "positions_angstrom": {"Al": [[4.84, 4.76, 1.47], [4.49, 0.36, 6.34], [0.99, 7.4, 5.0], [0.12, 7.65, 8.33], [6.57, 6.8, 2.42], [8.63, 10.12, 9.3], [3.45, 4.37, 9.76], [7.35, 3.65, 2.6], [2.9, 9.3, 4.09], [3.0, 3.0, 6.48], [6.31, 6.77, 7.06], [4.59, 4.85, 7.15], [4.51, 1.5, 0.11], [7.33, 0.64, 6.52], [2.61, 9.49, 9.53], [4.76, 6.97, 9.56], [7.93, 4.58, 8.1], [5.54, 9.8, 8.73], [7.81, 7.34, 9.8], [8.36, 2.63, 10.18], [5.59, 2.51, 8.23], [9.5, 1.4, 1.73], [1.73, 10.41, 6.82]], "Hf": [[9.55, 10.02, 4.15], [6.16, 8.64, 4.8], [0.63, 5.17, 6.75], [7.29, 9.83, 1.25], [9.95, 2.04, 7.12], [3.79, 5.92, 4.53], [1.27, 1.8, 4.32], [6.49, 3.31, 5.36], [3.31, 7.47, 1.85], [10.44, 4.96, 10.1], [8.76, 6.51, 5.21], [1.22, 2.03, 9.76], [3.13, 7.69, 7.08], [2.45, 3.3, 1.89], [10.29, 8.14, 1.09], [9.99, 4.66, 2.88], [2.04, 0.09, 1.61], [5.04, 0.83, 3.14]], "N": [[4.4, 3.28, 0.54], [2.88, 0.69, 10.26], [9.43, 8.38, 9.62], [6.22, 2.52, 3.5], [8.43, 0.87, 0.19], [3.9, 3.43, 8.15], [5.75, 1.78, 6.52], [1.73, 8.66, 0.65], [2.26, 6.27, 5.95], [9.26, 9.72, 2.08], [3.07, 1.61, 2.86], [4.24, 4.13, 5.48], [4.5, 10.0, 4.74], [4.95, 7.2, 3.17], [1.78, 3.91, 10.41], [0.8, 5.97, 8.65], [9.83, 3.09, 9.02], [0.7, 1.53, 1.09], [4.85, 7.24, 6.01], [6.44, 4.93, 7.0], [8.78, 3.28, 1.48], [1.06, 3.54, 3.28], [10.34, 6.09, 1.42], [1.11, 3.19, 6.31], [4.1, 6.06, 0.41]], "O": [[1.37, 10.21, 3.59], [7.52, 7.25, 3.8], [2.27, 7.48, 3.61], [7.08, 3.2, 9.01], [3.64, 9.41, 2.36], [7.0, 9.37, 9.64], [7.25, 7.66, 1.01], [10.31, 7.33, 6.59], [3.44, 9.98, 7.55], [1.57, 8.7, 8.28], [6.49, 5.08, 1.95], [8.43, 5.67, 9.44], [6.33, 7.08, 8.81], [2.85, 1.28, 5.95], [2.02, 8.91, 5.69], [6.45, 9.7, 3.02], [3.51, 4.91, 2.69], [8.59, 0.43, 7.77], [10.02, 8.09, 4.26], [3.88, 6.1, 8.28], [9.83, 1.47, 3.53], [8.16, 4.58, 4.01], [7.57, 7.67, 6.33], [0.23, 0.49, 5.77], [7.79, 10.11, 5.13], [0.9, 0.82, 8.14], [0.08, 5.71, 4.62], [8.23, 2.29, 6.08], [9.07, 4.96, 6.75], [6.0, 9.81, 7.03], [5.36, 1.03, 9.12], [5.58, 0.62, 1.19], [4.27, 8.66, 9.47]]}}, "density": {"method": "The volume that VASP's r²SCAN+rVV10 gave after the learned potential's quench.", "known_error": "It was 4% from the measured density (root mean square) in 45 oxide glasses and dense films.", "g_per_cm3": 6.77}, "thermal_conductivity": {"method": "Calculated by the harmonic theory of Allen and Feldman, in r²SCAN+rVV10 without spin, by our plane-wave PAW DFT code. That relaxed the cell's atoms again at its volume, to 0.003 eV/Å, and found its force constants by perturbation theory, at 500 eV and Γ. They were interpolated to 4×4×4 wavevectors, with the long-ranged forces of the Born charges. A mode's diffusivity sums its couplings to the others by the heat flux, and we gave that sum's delta function a Gaussian's standard deviation of 1.4 meV, which is four spacings of the lower half of the modes. The modes have Bose–Einstein statistics, and the structure is frozen at every temperature. Anharmonicity, the long free paths of sound waves, any electrons' heat and a film's interfaces are left out.", "known_error": "It usually reads low, and it failed its check on films. For about 55 bulk oxide glasses at room temperature, it gave a median 0.8 of the measured value, and 0.65 to 1.1 for eight in ten. About a quarter of those were measured as diffusivities, which we multiplied by our own heat capacities. For 19 oxide and nitride films the median was 0.8 too, but that range was 0.5 to 1.6, and it predicted the changes between one laboratory's films no better than assuming none. In–Zn and In–Ga–Zn oxides read 0.45 to 0.75, and no oxide of Hf or Zr could be checked. Other temperatures are nearly unchecked, and the cold values can be much lower still, as Si₃N₄'s was at 100 K.", "at_300_k_w_per_m_k": 0.873, "along_x_y_and_z_at_300_k_w_per_m_k": [0.787, 0.956, 0.877], "by_temperature_w_per_m_k": {"100 K": 0.358, "150 K": 0.534, "200 K": 0.678, "250 K": 0.79, "300 K": 0.873, "400 K": 0.982, "500 K": 1.04, "600 K": 1.08}}, "dielectric_response": {"method": "Perturbation theory in r²SCAN+rVV10 by our DFT code, on a shifted 2×2×2 mesh, with the ions' part from the harmonic modes at Γ. One soft mode can dominate that part in a cell.", "known_error": "These weren't themselves checked against measurements. In 356 oxide cells both constants were a median 2% above those of a method in VASP, whose static constant erred by about 25% against measured oxides. That one was 1.6 to 1.8 times too high for five of nine films with much La or Zr, and only 0.4 to 0.6 of the four highest measured constants, those of Nb₂O₅, SrTa₂O₆, LaLuO₃ and a bismuth borate.", "electronic_dielectric_constant": 4.63, "static_dielectric_constant": 17.2, "mean_born_charges_e": {"Al": 2.86, "Hf": 4.59, "N": -2.83, "O": -2.36}}, "run_times": ["r²SCAN+rVV10 relaxation, perturbation theory with a field and Allen–Feldman sums in our DFT code (99 atoms): 541 s on 16 vCPUs (AMD EPYC)."]}